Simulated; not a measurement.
{"formula": "CdGa2S4", "space_group": "I-4", "property": "relaxed structure and ground state", "method": {"name": "vdW-DF2", "program": "VASP 6.6.1", "in_general": "The crystal is relaxed with density functional theory in VASP, a plane-wave PAW code, using vdW-DF2, a nonlocal van der Waals functional, with spin. DFT starts from a learned potential's guess (PET-MAD or PET-OMat) where that lies near the starting structure, and from the starting structure too where the guess goes far. A few collinear magnetic orders are tried wherever a moment survives, and the relaxation keeps the starting symmetry unless such an order lowers it. All this is at 0 K, for perfectly ordered crystals, without zero-point energy, spin–orbit coupling or a Hubbard U. VASP gives the energies, forces and stresses, and our own optimiser moves the atoms and the cell, with the stress corrected for the finite cutoff."}, "values": {"volume_Å3_per_atom": 24.95, "density_g_per_cm3": 3.61, "formation_energy_eV_per_atom": -0.737, "band_gap_eV": 1.64, "least_direct_gap_eV": 1.64, "magnetic_order": "none"}, "structure": {"cell": {"a": 5.741, "c": 10.598}, "sites": [["Cd", "2a", 0, 0, 0], ["Ga", "2b", 0, 0, 0.5], ["Ga", "2c", 0, 0.5, 0.25], ["S", "8g", 0.2308, 0.2301, 0.6364]], "relaxed_in": "vdW-DF2", "starting_structure": "a measured one from the Crystallography Open Database", "before_relaxation": {"space_group": "I-4", "cell": {"a": 5.576, "c": 10.074}, "sites": [["Cd", "2a", 0, 0, 0], ["Ga", "2b", 0, 0, 0.5], ["Ga", "2c", 0, 0.5, 0.25], ["S", "8g", 0.23, 0.24, 0.64]]}}, "measured": ["Measured at an unlisted temperature: a = 5.576 Å and c = 10.074 Å (Hahn et al., Zeitschrift für anorganische und allgemeine Chemie 279, 241, 1955; COD 1537372). The relaxed volume is 11.5% larger. In the measured cell, the relaxed fractional coordinates put every atom within 0.07 Å of its measured place."], "notes_on_the_results": {"notes": ["Relaxed CdGa₂S₄: space group I-4, 7 atoms in the primitive cell, 24.95 Å³ per atom, 3.61 g/cm³", "Neighbours: Cd has 4 S at 2.62 Å [CdS₄ tetrahedron]. Ga1 has 4 S at 2.36 Å [GaS₄ tetrahedron, angles 105 to 112°]. Ga2 has 4 S at 2.36 Å [GaS₄ tetrahedron, angles 105 to 119°]. S has 2 Ga at 2.36 Å (111° apart) and 1 Cd at 2.62 Å. The shortest Cd–Ga distance is 3.91 Å and Ga–Ga 3.91 Å.", "Formation energy: −0.737 eV per atom, from hcp Cd (space group P6_3/mmc), α-Ga (space group Cmce) and orthorhombic S₈ (space group Fddd).", "Magnetism: no moments survive from a start with parallel spins.", "Band gap (vdW-DF2): 1.64 eV, direct, at Γ."]}, "run_times": {"this_calculation": ["VASP, vdW-DF2 single point, 2 runs (7 atoms): 23 s (32 k-points, spin-polarised, light settings) and 36 s (128 k-points) on 16 vCPUs.", "The learned potential PET-OMat, finite-difference Hessian to precondition DFT's relaxation (7 atoms): 9 s on 4 vCPUs (Intel Xeon).", "VASP, vdW-DF2 relaxation (7 atoms, 32 k-points, 3 steps): 42 s on 16 vCPUs (AMD EPYC).", "VASP, vdW-DF2 single point with band energies (7 atoms, 4×4×4 k-mesh, bands at 80 k-points): 58 s on 16 vCPUs (AMD EPYC).", "Together these used 43 vCPU-minutes."]}}